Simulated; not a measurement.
{"series": "Guests put into the same voids of amorphous Pd₈₀Si₂₀, in which only the guest changes", "guest": "Ir", "host": "amorphous Pd₈₀Si₂₀", "what": "One extra Ir atom, put in turn into each cell's roomiest void and the roomiest that lies 4.5 Å or more from that, and the lowest way that was found out of the place in which it comes to rest. That can be the site of a host atom, which it has pushed away. These are single hops, often uphill or with neighbours moving too, and not a path across the film.", "method": "Plane-wave PAW DFT in our DFT code, in neutral cells at the host's own lattice, with a Gaussian smearing of 0.1 eV and no vibrational terms. r²SCAN relaxed the atoms to about 0.025 eV/Å, and ran climbing-image elastic bands to 0.06, at the one k-point (¼, ¼, ¼) and without the program's default test that a top has only one unstable direction. Its energies are single points with a search for lower electronic states, on a shifted 2×2×2 mesh, with a smooth cutoff centred on 570 eV, and are extrapolated to no smearing. PBEsol and RPBE have the same structures, scaled to the host's volume in that functional, with no relaxation or search of their own, so a very low barrier can come out negative. They start from r²SCAN's state, or for a foreign guest from V to Ni afresh, with a moment on it.", "search": "The learned potential PET-MAD-S 1.6 let the guest fall, up to six times, to any lower state that it found within 2 Å or behind a barrier under 0.3 eV. It then pulled it in up to 16 directions until it rested in a well 2 Å or more away, and relaxed up to six of those paths. r²SCAN ran up to four of the lowest. From r²SCAN's start, another learned potential then made bands to up to 32 points around the guest, and r²SCAN ran up to three of the lowest. Where r²SCAN met a lower start, both searches proposed again from there, for up to six rounds in all. r²SCAN's lowest band from the last start that moves the guest 1.8 Å or more is given, with any that ends in a well preferred.", "definitions": "The solution energy is the cell's with the guest, less the host's and that of an atom of the guest's element. Where the host relaxed to a lower state once the guest was taken out, that state is the reference (host_settled_by_eV). The barrier is the path's top over its start, and the top over the element is the sum of those two. Any settling of the glass along the path counts in its top and end. An element's reference is its crystal, relaxed in each functional: face-centred cubic Ir. A rate is (kT/h) exp(−barrier/kT), with that prefactor assumed, for a guest that is already at the start. It ignores the hop back, and so is no rate of diffusion. Neighbours lie within 0.45 Å of the sum of the two covalent radii. Charges and volumes are Bader's, and are null where the program warned of unstable basins at or beside the guest, and for Be, whose charges proved erratic. Moments are Hirshfeld's, and in a host that is otherwise no magnet a small one on the cell alone may be an artefact. atoms_near lists those within 3.6 Å of the guest, by their x, y and z from it in Å. band is at the one k-point, and gives each image's distance of the guest from its start in Å, and its energy in eV. Of the other bands, an unfinished one was usually stopped as too high, so its top is no saddle, and one to no well ends under 0.05 eV below its top. band's_warnings are the program's own codes. estimated_change_at_a_relaxed_volume_eV comes from the pressures and the bulk modulus, and isn't included in any value.", "lab_check": "This missed its check. In 16 scored cases in Pd–Cu–Si and Fe–Ni–B glasses, the main method's mean barrier was on average 58% from the measured activation energy of diffusion (as tabulated by Faupel et al., Rev. Mod. Phys., 2003), and too low in all, where our mark was 25%. So these single hops' barriers and rates shouldn't be taken for those of long-range diffusion. Changes between guests in one glass were off by a mean of 0.84 eV, or 95% of their measured size, and 29 of the 45 over 0.3 eV had the right sign. No solution energy was checked.", "known_errors": "Sites differ, so in nitrides and carbides a case's mean solution energy has a standard error of about 0.24 eV (34% of its typical size), and its mean barrier one of 0.23 eV (18%). In other hosts those are 0.16 eV (26%) and 0.18 eV (16%). A missed path leaves a barrier too high, and a missed site leaves a solution energy too high and usually its barrier too low. A settling of the glass that no run exposed counts as binding, and leaves a solution energy too low. The later rounds of the search lowered the first round's top by over 0.1 eV in 161 of 791 voids. In 5% of hops the motion across the top is chiefly the host's, so the barrier of the guest's own step may differ. In 15 cases, a search twice as hard from another seed moved 90 solution energies by a mean of 0.24 eV (31% of their mean size): 22 down and 14 up by over 0.1 eV, and at worst by 2.0. It moved 88 barriers by a mean of 0.29 eV (22% of their mean size): 22 down and 24 up by over 0.1 eV, and at worst by 2.5. It moved those 15 cases' mean barriers by a mean of 0.16 eV (12% of their mean size). Going from the one k-point to the mesh moved 1309 barriers of voids and vacancies by a mean of 0.05 eV (5% of their mean size), and a 3×3×3 mesh then moved 16 voids' barriers by a mean of 0.02 eV (1% of their mean size). VASP's r²SCAN, on the same structures, differed from 23 barriers by a mean of 0.005 eV (0.5% of their mean size). The test of a top's order left 13 voids' barriers unchanged, 12 of them in metallic glasses. Three more, in trial cells of nitrides, gave no comparison, as the repeat found a lower start. No larger cell was tried.", "the_host": {"cells": "3 periodic cells with no surface, chosen from four or five for a low energy and no strong Bragg peak, though so small a cell can be partly ordered or demixed. Learned potentials quenched them from the melt (NEP89, under 1 GPa, at about 2 and 8 K/ps). The learned PET-MAD-S 1.6 annealed each briefly and kept whichever of 490 or more local disturbances, swaps of unlike atoms among them, lowered it, and r²SCAN relaxed it to about zero stress. Such a glass can still settle further, and a deposited film can be more porous, less pure or crystalline.", "atoms_in_a_cell": {"Pd": 80, "Si": 20}, "in_r²SCAN_without_spin": {"density_g_cm3": 10.2, "one_cell's_rough_bulk_modulus_GPa": 170, "states_at_the_Fermi_level_per_eV_and_atom": 0.42, "mean_Bader_charges_e": {"Pd": -0.27, "Si": 1.08}}}, "over_the_voids": {"solution_energy_eV": {"count": 6, "mean": {"r²SCAN": 1.03, "PBEsol": 1.05, "RPBE": 0.98}, "r²SCAN's_range": [1.17], "r²SCAN's_standard_error": 0.07, "methods'_agreement_beyond_0.05_eV": {"on_each_member's_sign": {"agree": 6, "disagree": 0}, "on_each_pair's_order": {"agree": 9, "disagree": 1, "too_close_to_tell": 5}}}, "barrier_eV": {"count": 6, "mean": {"r²SCAN": 1.08, "PBEsol": 1.17, "RPBE": 0.97}, "r²SCAN's_range": [0.64, 1.32], "r²SCAN's_standard_error": 0.11, "methods'_agreement_beyond_0.05_eV": {"on_each_member's_sign": {"agree": 6, "disagree": 0}, "on_each_pair's_order": {"agree": 10, "disagree": 2, "too_close_to_tell": 3}}}, "top_over_the_element_eV": {"count": 6, "mean": {"r²SCAN": 2.11, "PBEsol": 2.22, "RPBE": 1.95}, "r²SCAN's_range": [1.69, 2.45], "r²SCAN's_standard_error": 0.11, "methods'_agreement_beyond_0.05_eV": {"on_each_member's_sign": {"agree": 6, "disagree": 0}, "on_each_pair's_order": {"agree": 12, "disagree": 0, "too_close_to_tell": 3}}}}, "voids": [{"cell": 1, "took_the_site_of_a_host_atom": "Pd", "doubts": ["Some of these results are doubtful; see the notes after them."], "solution_energy_eV": {"r²SCAN": 1.05, "PBEsol": 1.16, "RPBE": 0.99}, "barrier_eV": {"r²SCAN": 0.64, "PBEsol": 0.54, "RPBE": 0.55}, "top_over_the_element_eV": {"r²SCAN": 1.69, "PBEsol": 1.71, "RPBE": 1.54}, "end_over_start_eV": {"r²SCAN": 0.7, "PBEsol": 0.71, "RPBE": 0.64}, "log10_of_the_hop's_rate_per_s": {"100 °C": {"r²SCAN": 4.2, "PBEsol": 5.6, "RPBE": 5.4, "spread": 1.4}, "400 °C": {"r²SCAN": 8.3, "PBEsol": 9.1, "RPBE": 9.0, "spread": 0.8}}, "in_r²SCAN": {"start's_distance_from_the_void_Å": 1.4, "at_the_start": {"neighbours": {"Pd": {"count": 8, "shortest_Å": 2.63, "mean_Å": 2.85}, "Si": {"count": 3, "shortest_Å": 2.32, "mean_Å": 2.34}}, "charge_e": -1.22, "volume_Å³": 19.4, "moment_μB": 0.0, "atoms_near": "Si 0.24 -2.08 1.01; Si -2.22 0.09 -0.72; Si 2.09 0.82 -0.75; Pd 0.18 0.00 2.63; Pd 0.45 -0.25 -2.61; Pd 0.87 2.35 1.18; Pd -1.98 1.79 0.94; Pd 2.28 -1.70 -0.25; Pd -0.69 -2.46 -1.48; Pd -2.13 -1.98 0.69; Pd 2.67 0.35 1.62; Pd -1.65 1.67 -2.41; Pd -0.16 3.40 -0.98"}, "host_atoms_displaced_over_1_Å_at_the_start": {"Pd": 2, "Si": 1}, "rise_in_the_cell's_pressure_on_insertion_GPa": 1.84, "estimated_change_at_a_relaxed_volume_eV": {"solution_energy": -0.09, "barrier": -0.01}, "at_the_top": {"neighbours": {"Pd": {"count": 8, "shortest_Å": 2.6, "mean_Å": 2.82}, "Si": {"count": 2, "shortest_Å": 2.31, "mean_Å": 2.33}}, "charge_e": -0.83, "volume_Å³": 18.6, "moment_μB": 0.0, "atoms_near": "Si 2.28 -0.04 -0.39; Si -2.20 -0.81 -0.18; Pd -0.13 -0.90 2.44; Pd 0.29 -1.13 -2.39; Pd -0.33 2.62 -0.39; Pd 0.79 1.73 1.93; Pd -2.15 1.04 1.41; Pd -1.77 0.84 -1.98; Pd 2.04 -2.39 0.19; Pd 1.65 1.14 -2.49; Si 0.07 -2.98 1.32; Pd 2.55 -0.31 2.04; Pd -0.89 -3.06 -0.97; Pd 2.61 2.33 -0.23"}, "moving_most_across_the_top": "the guest", "at_the_end": {"neighbours": {"Pd": {"count": 9, "shortest_Å": 2.6, "mean_Å": 2.77}, "Si": {"count": 2, "shortest_Å": 2.37, "mean_Å": 2.4}}, "charge_e": -0.69, "volume_Å³": 17.5, "moment_μB": 0.0}, "jump_Å": 2.49, "neighbours_left_behind": 6, "other_atoms_that_moved_over_1_Å": ["Pd 2.0", "Si 1.6", "Pd 1.4", "Pd 1.3"], "band": [[0.0, 0.0], [0.2, 0.21], [0.9], [1.3, 0.64], [1.4, 0.6], [1.6, 0.54], [1.8, 0.47], [2.0, 0.33], [2.2, 0.55], [2.5, 0.61], [2.5, 0.58]], "band's_warnings": ["neb_end_point"], "other_bands'_tops_eV": ["0.75", "0.75", "1.21 (unfinished)", "1.47 (unfinished)", "1.52 (unfinished)"], "moved_with_spin": false, "rise_in_the_cell's_pressure_from_start_to_top_GPa": 0.07}, "notes_on_the_results": {"doubts": ["The end lies under 0.05 eV below the top, on the band or in the single points, so the guest may fall straight back."]}}, {"cell": 1, "solution_energy_eV": {"RPBE": 0.73}, "barrier_eV": {"r²SCAN": 1.29, "PBEsol": 1.18, "RPBE": 1.15}, "top_over_the_element_eV": {"r²SCAN": 2.04, "PBEsol": 1.93, "RPBE": 1.88}, "end_over_start_eV": {"r²SCAN": 0.74, "RPBE": 0.67}, "log10_of_the_hop's_rate_per_s": {"100 °C": {"r²SCAN": -4.5, "PBEsol": -3.0, "RPBE": -2.6, "spread": 1.9}, "400 °C": {"r²SCAN": 3.5, "PBEsol": 4.3, "RPBE": 4.5, "spread": 1.0}}, "in_r²SCAN": {"start's_distance_from_the_void_Å": 0.9, "at_the_start": {"neighbours": {"Pd": {"count": 9, "shortest_Å": 2.61, "mean_Å": 2.76}, "Si": {"count": 2, "shortest_Å": 2.29, "mean_Å": 2.37}}, "charge_e": -0.76, "volume_Å³": 17.9, "moment_μB": 0.0, "atoms_near": "Si -2.11 0.03 0.90; Si 1.35 -0.91 1.82; Pd 0.67 -2.51 0.22; Pd 1.43 2.04 -0.96; Pd 1.50 1.43 1.70; Pd 0.95 -0.85 -2.40; Pd -1.63 2.25 0.12; Pd -1.76 -1.74 -1.29; Pd -1.28 0.73 -2.41; Pd 2.79 -0.53 -0.42; Pd -0.98 -1.41 2.30; Si -0.49 2.83 -2.03"}, "host_atoms_displaced_over_1_Å_at_the_start": {"Pd": 1, "Si": 1}, "rise_in_the_cell's_pressure_on_insertion_GPa": 1.62, "estimated_change_at_a_relaxed_volume_eV": {"solution_energy": -0.07, "barrier": -0.02}, "at_the_top": {"neighbours": {"Pd": {"count": 9, "shortest_Å": 2.52, "mean_Å": 2.73}, "Si": {"count": 1, "shortest_Å": 2.27, "mean_Å": 2.27}}, "charge_e": -0.58, "volume_Å³": 18.0, "moment_μB": 0.0, "atoms_near": "Si -1.64 0.34 1.54; Pd 1.54 -1.95 0.43; Pd -0.91 2.49 0.20; Pd -0.52 1.17 -2.33; Pd -1.11 -1.54 -1.90; Pd 1.87 1.11 1.58; Pd -0.32 -1.44 2.38; Pd 1.58 -0.61 -2.26; Pd -2.75 0.49 -0.60; Pd 1.84 2.08 -0.90; Pd -0.98 -3.36 0.24; Si 2.21 -0.96 2.58; Pd -2.85 -1.67 1.29; Pd 3.54 -0.25 -0.43"}, "moving_most_across_the_top": "Pd, 5.4 Å from the guest", "at_the_end": {"neighbours": {"Pd": {"count": 8, "shortest_Å": 2.57, "mean_Å": 2.73}, "Si": {"count": 2, "shortest_Å": 2.29, "mean_Å": 2.31}}, "charge_e": -1.04, "volume_Å³": 18.6, "moment_μB": 0.0}, "jump_Å": 2.76, "neighbours_left_behind": 7, "other_atoms_that_moved_over_1_Å": ["Pd 2.1", "Pd 1.8", "Pd 1.0"], "band": [[0.0, 0.0], [0.4, 0.45], [0.7], [1.1, 0.92], [1.5, 0.86], [1.4, 0.96], [1.6, 1.01], [2.1, 0.84], [2.5, 0.63], [2.8, 0.48], [2.8, 0.57]], "band's_warnings": ["neb_end_point"], "other_bands'_tops_eV": ["1.02", "1.05", "1.54 (unfinished)", "1.88 (unfinished)", "1.36 (unfinished)"], "moved_with_spin": false, "rise_in_the_cell's_pressure_from_start_to_top_GPa": 0.18}}, {"cell": 2, "solution_energy_eV": {"r²SCAN": 0.9, "PBEsol": 0.9}, "barrier_eV": {"r²SCAN": 1.19, "PBEsol": 1.39, "RPBE": 1.08}, "top_over_the_element_eV": {"r²SCAN": 2.09, "PBEsol": 2.29, "RPBE": 1.95}, "end_over_start_eV": {"r²SCAN": 0.67, "PBEsol": 0.8, "RPBE": 0.64}, "log10_of_the_hop's_rate_per_s": {"100 °C": {"r²SCAN": -3.2, "PBEsol": -5.9, "RPBE": -1.7, "spread": 4.2}, "400 °C": {"r²SCAN": 4.2, "PBEsol": 2.7, "RPBE": 5.1, "spread": 2.4}}, "in_r²SCAN": {"start's_distance_from_the_void_Å": 0.5, "at_the_start": {"neighbours": {"Pd": {"count": 10, "shortest_Å": 2.64, "mean_Å": 2.79}, "Si": {"count": 2, "shortest_Å": 2.39, "mean_Å": 2.39}}, "charge_e": -0.72, "volume_Å³": 17.5, "moment_μB": 0.0, "atoms_near": "Si 1.09 2.02 -0.66; Si 0.29 -1.24 -2.03; Pd -1.42 1.49 -1.66; Pd 2.37 -1.01 -0.69; Pd -0.46 -2.66 -0.13; Pd -0.42 0.41 2.65; Pd 2.14 0.94 1.44; Pd -0.54 2.49 1.04; Pd -2.61 0.33 0.91; Pd -2.16 -1.16 -1.48; Pd 1.22 -1.86 1.86; Pd 1.31 0.82 -2.66"}, "host_atoms_displaced_over_1_Å_at_the_start": {"Pd": 2, "Si": 2}, "rise_in_the_cell's_pressure_on_insertion_GPa": 1.63, "estimated_change_at_a_relaxed_volume_eV": {"solution_energy": -0.07, "barrier": -0.09}, "at_the_top": {"neighbours": {"Pd": {"count": 9, "shortest_Å": 2.68, "mean_Å": 2.87}, "Si": {"count": 2, "shortest_Å": 2.34, "mean_Å": 2.35}}, "charge_e": -0.76, "volume_Å³": 19.5, "moment_μB": 0.0, "atoms_near": "Si 0.53 -2.16 -0.74; Si 0.97 2.01 0.76; Pd -0.54 1.49 -2.16; Pd -1.00 1.35 2.11; Pd -2.34 -1.43 -0.49; Pd -2.46 1.29 -0.17; Pd 1.86 -1.84 1.21; Pd -0.60 -1.14 -2.59; Pd 2.48 -0.85 -1.26; Pd -0.75 -2.67 1.37; Pd 1.53 0.37 2.70; Pd 3.16 1.28 0.27; Pd -0.79 3.37 -0.06; Pd 1.69 2.67 -1.57"}, "moving_most_across_the_top": "the guest", "at_the_end": {"neighbours": {"Pd": {"count": 10, "shortest_Å": 2.58, "mean_Å": 2.84}, "Si": {"count": 2, "shortest_Å": 2.32, "mean_Å": 2.39}}, "charge_e": -0.65, "volume_Å³": 18.2, "moment_μB": 0.0}, "jump_Å": 2.32, "neighbours_left_behind": 5, "other_atoms_that_moved_over_1_Å": ["Pd 1.6", "Pd 1.4", "Pd 1.3", "Si 1.3", "Pd 1.3", "Si 1.2", "Pd 1.2", "Pd 1.2", "Pd 1.1", "Pd 1.0"], "band": [[0.0, 0.0], [0.1, 0.11], [0.1, 0.17], [0.4, 0.44], [0.5, 0.58], [0.7, 0.67], [0.8, 0.59], [1.1, 0.71], [1.6], [2.2, 0.52], [2.3, 0.46]], "other_bands'_tops_eV": ["1.01", "1.01", "1.11", "1.56", "1.50 (unfinished)"], "moved_with_spin": false, "rise_in_the_cell's_pressure_from_start_to_top_GPa": 0.8}}, {"cell": 2, "took_the_site_of_a_host_atom": "Pd", "solution_energy_eV": {"r²SCAN": 1.13, "PBEsol": 1.2, "RPBE": 1.07}, "barrier_eV": {"r²SCAN": 1.32, "PBEsol": 1.51, "RPBE": 1.15}, "top_over_the_element_eV": {"r²SCAN": 2.45, "PBEsol": 2.71, "RPBE": 2.22}, "end_over_start_eV": {"r²SCAN": 0.92, "PBEsol": 1.12, "RPBE": 0.81}, "log10_of_the_hop's_rate_per_s": {"100 °C": {"r²SCAN": -4.9, "PBEsol": -7.5, "RPBE": -2.7, "spread": 4.8}, "400 °C": {"r²SCAN": 3.3, "PBEsol": 1.8, "RPBE": 4.5, "spread": 2.7}}, "in_r²SCAN": {"start's_distance_from_the_void_Å": 1.9, "at_the_start": {"neighbours": {"Pd": {"count": 11, "shortest_Å": 2.62, "mean_Å": 2.87}, "Si": {"count": 1, "shortest_Å": 2.3, "mean_Å": 2.3}}, "charge_e": -0.58, "volume_Å³": 18.6, "moment_μB": 0.0}, "host_atoms_displaced_over_1_Å_at_the_start": {"Pd": 3, "Si": 1}, "rise_in_the_cell's_pressure_on_insertion_GPa": 1.87, "estimated_change_at_a_relaxed_volume_eV": {"solution_energy": -0.1, "barrier": -0.12}, "at_the_top": {"neighbours": {"Pd": {"count": 9, "shortest_Å": 2.56, "mean_Å": 2.74}, "Si": {"count": 1, "shortest_Å": 2.21, "mean_Å": 2.21}}, "volume_Å³": 18.8, "moment_μB": 0.0}, "moving_most_across_the_top": "Si, 2.2 Å from the guest", "at_the_end": {"neighbours": {"Pd": {"count": 9, "shortest_Å": 2.53, "mean_Å": 2.77}, "Si": {"count": 2, "shortest_Å": 2.32, "mean_Å": 2.47}}, "charge_e": -0.6, "volume_Å³": 17.9, "moment_μB": 0.0}, "jump_Å": 2.59, "neighbours_left_behind": 7, "other_atoms_that_moved_over_1_Å": ["Si 1.4", "Pd 1.2", "Pd 1.2", "Pd 1.2", "Pd 1.1", "Si 1.1", "Si 1.1"], "band": [[0.0, 0.0], [0.1, 0.09], [0.1, 0.08], [0.1, 0.17], [0.5, 0.44], [1.0, 0.97], [1.5, 1.25], [1.8, 1.2], [1.8, 1.06], [2.2, 1.12], [2.6, 0.91]], "other_bands'_tops_eV": ["1.48", "1.53 (unfinished)", "1.92 (unfinished)", "2.22 (unfinished)"], "moved_with_spin": false, "rise_in_the_cell's_pressure_from_start_to_top_GPa": 0.91}}, {"cell": 3, "solution_energy_eV": {"r²SCAN": 1.17, "PBEsol": 1.13, "RPBE": 1.16}, "barrier_eV": {"r²SCAN": 1.18, "PBEsol": 1.55, "RPBE": 1.04}, "top_over_the_element_eV": {"r²SCAN": 2.35, "PBEsol": 2.69, "RPBE": 2.2}, "end_over_start_eV": {"r²SCAN": 0.73, "PBEsol": 1.01, "RPBE": 0.64}, "log10_of_the_hop's_rate_per_s": {"100 °C": {"r²SCAN": -3.1, "PBEsol": -8.1, "RPBE": -1.2, "spread": 6.9}, "400 °C": {"r²SCAN": 4.3, "PBEsol": 1.5, "RPBE": 5.3, "spread": 3.8}}, "in_r²SCAN": {"start's_distance_from_the_void_Å": 4.0, "at_the_start": {"neighbours": {"Pd": {"count": 8, "shortest_Å": 2.67, "mean_Å": 2.82}, "Si": {"count": 3, "shortest_Å": 2.35, "mean_Å": 2.36}}, "charge_e": -1.12, "volume_Å³": 19.1, "moment_μB": 0.0, "atoms_near": "Si -0.99 -0.09 -2.13; Si 1.80 -1.48 -0.37; Si -0.97 -0.21 2.16; Pd 2.37 1.22 -0.17; Pd 0.53 1.69 2.09; Pd 0.13 2.70 -0.42; Pd -0.45 -2.49 -1.21; Pd 1.52 -1.05 2.12; Pd -2.40 1.24 -0.76; Pd -2.37 -1.57 0.74; Pd 1.32 -0.68 -2.66"}, "host_atoms_displaced_over_1_Å_at_the_start": {"Pd": 18, "Si": 9}, "rise_in_the_cell's_pressure_on_insertion_GPa": 1.67, "estimated_change_at_a_relaxed_volume_eV": {"solution_energy": -0.09, "barrier": -0.12}, "at_the_top": {"neighbours": {"Pd": {"count": 8, "shortest_Å": 2.61, "mean_Å": 2.84}, "Si": {"count": 2, "shortest_Å": 2.23, "mean_Å": 2.26}}, "charge_e": -1.11, "volume_Å³": 19.8, "moment_μB": 0.0, "atoms_near": "Si 0.32 1.63 1.49; Si 0.58 0.40 -2.18; Pd -1.54 -2.09 -0.19; Pd 2.58 -0.83 0.39; Pd 0.83 -2.02 -1.71; Pd 0.45 -2.15 1.73; Pd -1.11 2.09 -1.50; Pd -2.21 1.49 1.03; Pd -1.76 -0.43 -2.29; Si -3.16 -0.16 -0.39; Pd 1.54 0.13 2.83; Pd -1.67 -0.78 2.80; Pd 3.07 1.32 -1.08"}, "moving_most_across_the_top": "the guest", "at_the_end": {"neighbours": {"Pd": {"count": 7, "shortest_Å": 2.66, "mean_Å": 2.75}, "Si": {"count": 3, "shortest_Å": 2.24, "mean_Å": 2.32}}, "volume_Å³": 19.2, "moment_μB": 0.0}, "jump_Å": 2.09, "neighbours_left_behind": 5, "other_atoms_that_moved_over_1_Å": ["Pd 1.7", "Pd 1.4", "Pd 1.1", "Pd 1.1"], "band": [[0.0, 0.0], [0.0, 0.14], [0.1, 0.58], [0.3, 0.89], [0.8, 1.19], [1.4], [1.8, 1.17], [1.9], [2.1, 0.93], [2.1, 0.89], [2.1, 0.76]], "other_bands'_tops_eV": ["1.73", "1.79 (unfinished)", "2.06 (unfinished)", "2.95 (unfinished)"], "proposed_paths_that_gave_no_band": 1, "moved_with_spin": false, "rise_in_the_cell's_pressure_from_start_to_top_GPa": 1.0}}, {"cell": 3, "solution_energy_eV": {"r²SCAN": 1.17, "PBEsol": 1.16, "RPBE": 1.09}, "barrier_eV": {"r²SCAN": 0.89, "PBEsol": 0.86, "RPBE": 0.82}, "top_over_the_element_eV": {"r²SCAN": 2.06, "PBEsol": 2.02, "RPBE": 1.92}, "end_over_start_eV": {"r²SCAN": 0.38, "PBEsol": 0.41, "RPBE": 0.43}, "log10_of_the_hop's_rate_per_s": {"100 °C": {"r²SCAN": 0.9, "PBEsol": 1.3, "RPBE": 1.8, "spread": 0.9}, "400 °C": {"r²SCAN": 6.5, "PBEsol": 6.7, "RPBE": 7.0, "spread": 0.5}}, "in_r²SCAN": {"start's_distance_from_the_void_Å": 1.0, "at_the_start": {"neighbours": {"Pd": {"count": 8, "shortest_Å": 2.65, "mean_Å": 2.8}, "Si": {"count": 3, "shortest_Å": 2.32, "mean_Å": 2.44}}, "charge_e": -0.89, "volume_Å³": 18.3, "moment_μB": 0.0, "atoms_near": "Si 0.52 -2.25 0.21; Si -1.35 -0.32 -1.88; Pd -2.12 -0.13 1.58; Si 2.25 0.74 1.19; Pd 0.46 2.22 1.41; Pd 1.89 1.72 -0.98; Pd 1.18 -0.60 -2.43; Pd 0.98 -1.21 2.33; Pd -2.37 1.42 -0.71; Pd -1.89 -2.16 -0.25; Pd 2.70 -1.31 -0.04; Pd -0.33 3.16 -1.01; Pd -0.27 1.57 -3.09"}, "host_atoms_displaced_over_1_Å_at_the_start": {"Pd": 5, "Si": 2}, "rise_in_the_cell's_pressure_on_insertion_GPa": 1.56, "estimated_change_at_a_relaxed_volume_eV": {"solution_energy": -0.08, "barrier": -0.04}, "at_the_top": {"neighbours": {"Pd": {"count": 8, "shortest_Å": 2.55, "mean_Å": 2.78}, "Si": {"count": 2, "shortest_Å": 2.28, "mean_Å": 2.29}}, "charge_e": -1.06, "volume_Å³": 18.9, "moment_μB": 0.0}, "moving_most_across_the_top": "the guest", "at_the_end": {"neighbours": {"Pd": {"count": 8, "shortest_Å": 2.65, "mean_Å": 2.81}, "Si": {"count": 3, "shortest_Å": 2.31, "mean_Å": 2.36}}, "charge_e": -1.17, "volume_Å³": 18.9, "moment_μB": 0.0}, "jump_Å": 2.3, "neighbours_left_behind": 4, "other_atoms_that_moved_over_1_Å": ["Pd 1.8", "Pd 1.2", "Pd 1.2", "Pd 1.1", "Pd 1.0"], "band": [[0.0, 0.0], [0.1, 0.1], [0.3, 0.22], [0.5, 0.49], [0.7, 0.73], [1.0, 0.81], [1.5, 0.73], [1.8, 0.65], [2.2, 0.49], [2.4, 0.15], [2.3, 0.04]], "other_bands'_tops_eV": ["1.25 (unfinished)", "1.37 (unfinished)", "1.48 (unfinished)", "1.77 (unfinished)", "2.03 (unfinished)"], "moved_with_spin": false, "rise_in_the_cell's_pressure_from_start_to_top_GPa": 0.37}}], "run_times": ["a search for paths on the learned potential PET-MAD-S 1.6 (101 atoms): 4,468 s on 16 vCPUs (AMD EPYC).", "r²SCAN relaxations and elastic bands in our DFT code, for a guest in a void, 12 runs (101 atoms): 45 to 110 s each on one H200.", "searches for saddles and their ends with a learned potential, and not DFT, 6 runs (101 atoms): 112 to 240 s each on one shared H100.", "searches for lower electronic states, and single points in r²SCAN, PBEsol and RPBE, in our DFT code, 6 runs (101 atoms): 85 to 104 s each on one H200.", "r²SCAN relaxation of an element's crystal in our DFT code (1 atoms): 9 s on 8 vCPUs (AMD EPYC).", "PBEsol relaxation of an element's crystal in our DFT code (1 atoms): 7 s on 8 vCPUs (AMD EPYC).", "RPBE relaxation of an element's crystal in our DFT code (1 atoms): 7 s on 8 vCPUs (AMD EPYC).", "searches for lower electronic states, and single points in r²SCAN, PBEsol and RPBE, in our DFT code, 3 runs (100 atoms): 892 to 2,049 s each on 16 vCPUs (AMD EPYC, Intel Xeon)."]}